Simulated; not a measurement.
{"formula": "La2CuFeO6", "space_group": "C2/m", "property": "magnetic ground state among collinear orders", "method": {"name": "r²SCAN+U (U = 2.5 eV on Fe)", "program": "dft", "known_error": "On oxides and halides with a U in our tests, it told rightly whether a magnet has a net moment or is an antiferromagnet in 158 of 184, missed measured ordered moments by 0.3 μB on average, and gave an order to 10 of 11 that really have none. Its competing phases and elements may have used any of our builds. Put on one zero, their energies agreed within 0.13 meV per atom in nine of ten, but about one magnetic run in fifty ended in another state."}, "notes": ["The moments are spins alone, and a site's is that within a sphere whose radius is about 0.4 of its atom's shortest bond.", "A label such as O1 counts that element's sites, in the structure's order."], "caution": "Some of these results are doubtful; see the notes after them.", "structure": {"cell": {"a": 9.537, "b": 5.476, "c": 5.555, "beta": 125.58}, "sites": [["La", "4i", 0.2506, 0, 0.7562], ["Cu", "2a", 0, 0, 0], ["Fe", "2d", 0, 0.5, 0.5], ["O", "4i", 0.251, 0, 0.3234], ["O", "8j", 0.0394, 0.2506, 0.7882]], "relaxed_in": "r²SCAN+U (U = 2.5 eV on Fe)", "starting_structure": "a calculated one from the Alexandria database"}, "values": {"magnetic_order": "ferrimagnetic", "kind_of_order_is_decided_in_this_method": true, "net_moment_μB_per_formula_unit": 3.0, "magnetisation_T": 0.3, "site_moments_μB": {"Cu": -0.9, "Fe": 3.76, "O1": -0.04, "O2": -0.03}, "list_of_orders": [{"order": "parallel spins on Fe with Cu opposed", "energy_meV_per_magnetic_atom": 0}, {"order": "spins opposed in half of the Fe–Fe pairs at 5.48 Å, 1/4 at 5.50 Å and none at 5.55 Å", "energy_meV_per_magnetic_atom": 94}, {"order": "spins opposed in none of the Fe–Fe pairs at 5.48 Å, all at 5.50 Å and none at 5.55 Å", "energy_meV_per_magnetic_atom": 125}, {"order": "spins opposed in all of the Fe–Fe pairs at 5.48 Å, half at 5.50 Å and all at 5.55 Å", "energy_meV_per_magnetic_atom": 142}]}, "ground_state": {"method": "r²SCAN+U", "program": "dft", "energy_above_hull_meV_per_atom": 0}, "notes_on_the_results": {"notes": ["By their coarse meshes of k-points, the list's energies can be several meV off.", "Spins are opposed in all of the Cu–Fe pairs at 3.88 Å and in all at 3.90 Å. The pairs that O bridges at over 140° are Cu–O–Fe at 3.88 Å (157°) and 3.90 Å (162°), all opposed.", "This is the lowest state found from 17 collinear starts. The list's distances and energies, per Cu or Fe atom, are from rougher runs with fewer k-points, on the structure relaxed from parallel spins. With the two compared states relaxed and with the full k-points, the best other state of short period whose large spins aren't parallel (spins opposed in none of the pairs at 5.48 Å, all at 5.50 Å and none at 5.55 Å) lies 118 meV per Cu or Fe atom higher. An order that turns over less often, as with two layers up and two down, or unevenly, as with one spin in four, lies closer to parallel spins, at +87 meV per Cu or Fe atom with the full k-points, but isn't counted as the best other state. The list leaves out further states, from +102 up.", "The crystal has moments on Cu, which has no U, and in our tests on such compounds the gap in r²SCAN+U was typically a third of HSE06's."]}}